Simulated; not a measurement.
{"formula": "LaCu3Al2", "space_group": "Cmmm", "property": "Bader charges", "method": {"name": "r²SCAN, with Bader's analysis of the density", "program": "our DFT code", "known_error": "In our tests on over 100 crystals, our DFT code's and VASP's mean charges of an element differed by 0.01 e in the median, and by about 0.3 e at most, in perchlorates, where our DFT code's match a calculation with all the electrons."}, "notes": ["Sites are numbered by element in the order of the structure's list, and are given only where an element's atoms differ by 0.05 e or more.", "A Bader charge is not an oxidation state: in a salt it's usually smaller, and in an alloy it also counts how the atoms share the space.", "Our own script averages the atoms' charges, and gives any maximum of the density on a bond between two like atoms of a non-metal or metalloid to those atoms.", "Electrons between the atoms, as in an electride, count as an atom's unless the density has a maximum there."], "structure": {"cell": {"a": 5.366, "b": 9.006, "c": 4.184}, "sites": [["La", "2a", 0, 0, 0], ["Cu", "2c", 0.5, 0, 0.5], ["Cu", "4i", 0, 0.3376, 0], ["Al", "4f", 0.25, 0.25, 0.5]], "relaxed_in": "r²SCAN", "starting_structure": "a calculated one from the Materials Project"}, "values": {"mean_charges_e": {"La": 1.4, "Cu": -0.88, "Al": 0.62}, "charges_of_unlike_sites_e": {"Cu1": -0.83, "Cu2": -0.9}, "mean_basin_volumes_Å3": {"La": 21.4, "Cu": 17.3, "Al": 13.8}}, "ground_state": {"method": "r²SCAN", "program": "our DFT code", "energy_above_hull_meV_per_atom": 0, "magnetic_order": "none"}, "run_times": {"this_property": ["Our DFT code, r²SCAN single point with Bader charges (6 atoms, 864 k-points): 27 s on 4 vCPUs (AMD EPYC)."]}}